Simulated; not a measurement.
{"formula": "Ba2AgF8", "space_group": "Immm", "property": "Bader charges", "method": {"name": "r²SCAN, with Bader's analysis of the density", "program": "our DFT code", "known_error": "In our tests on over 100 crystals, our DFT code's and VASP's mean charges of an element differed by 0.01 e in the median, and by about 0.3 e at most, in perchlorates, where our DFT code's match a calculation with all the electrons."}, "notes": ["Sites are numbered by element in the order of the structure's list, and are given only where an element's atoms differ by 0.05 e or more.", "A Bader charge is not an oxidation state: in a salt it's usually smaller, and in an alloy it also counts how the atoms share the space.", "Our own script averages the atoms' charges, and gives any maximum of the density on a bond between two like atoms of a non-metal or metalloid to those atoms.", "The remaining notes are on the crystal's structure and ground state.", "Where the moments lie on non-metals, the gap in r²SCAN can be far narrower than a hybrid functional's.", "r²SCAN can choose the wrong magnetic order, or give one to a crystal that really has none."], "caution": "The crystal's structure or ground state is in some doubt; see the notes after the results.", "structure": {"cell": {"a": 4.692, "b": 5.313, "c": 13.539}, "sites": [["Ag", "2a", 0, 0, 0], ["Ba", "4i", 0, 0, 0.3189], ["F", "4h", 0, 0.1891, 0.5], ["F", "4j", 0.5, 0, 0.2204], ["F", "8l", 0, 0.2412, 0.1072]], "relaxed_in": "r²SCAN", "starting_structure": "a calculated one from the Alexandria database"}, "values": {"mean_charges_e": {"Ag": 1.53, "Ba": 1.74, "F": -0.63}, "charges_of_unlike_sites_e": {"F1": -0.45, "F2": -0.83, "F3": -0.61}, "mean_basin_volumes_Å3": {"Ag": 14.6, "Ba": 22.3, "F": 13.7}}, "ground_state": {"method": "r²SCAN", "program": "our DFT code", "energy_above_hull_meV_per_atom": 40, "magnetic_order": "antiferromagnetic"}, "notes_on_the_results": {"notes": ["The remaining notes are on the crystal's structure and ground state.", "Started from a learned potential's guess instead, DFT relaxes the crystal into another form, with space group C2/m and 15.28 Å³ per atom, which is 29 meV per atom lower, and which the energy above the hull doesn't count."]}, "run_times": {"this_property": ["Our DFT code, r²SCAN single point with Bader charges (22 atoms, 120 k-points, spin-polarised): 25 s on 16 vCPUs (AMD EPYC)."]}}